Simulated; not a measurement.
{"formula": "TaVRu2Sb2", "space_group": "Pm", "property": "refractive index and optical absorption", "method": {"name": "r²SCAN by independent particles, moved to HSE06's gap, without excitons, local fields, phonons or spin–orbit coupling", "program": "dft", "known_error": "In our tests on 54 crystals with direct gaps over 1.2 eV, it missed the refractive index measured below the gap by 3% on average, while Abbe numbers were about a quarter too high, and absorption near the edge was often only half the measured."}, "notes": ["If p, d or f levels of Sb form a band edge, spin–orbit coupling mixes them, which can brighten a weak or forbidden transition, though not one that parity forbids, and can shrink the spread between polarisations.", "The onsets share the error of HSE06's gap. In our tests on 13 compounds of Ru, Rh or Os without moments, to which it gave under 2.3 eV, HSE06's gap was always wider than the measured one, by 0.35 eV on average.", "Coordinates of k are in the reciprocal axes of the conventional cell."], "caution": "Some of these results are doubtful; see the notes after them.", "values": {"refractive_index_at_long_wavelengths": 4.29, "electronic_permittivity": 18.4, "refractive_index_at_589_nm": 6.63, "refractive_index_at_589_nm_by_polarisation": {"along b": 6.56, "nearly perpendicular to the ab plane": 6.6, "at 4° from a": 6.74}, "birefringence_at_long_wavelengths": 0.03, "birefringence_at_589_nm": 0.178, "abbe_number": null, "onset_of_direct_absorption_at_1_per_μm_eV": 1.72, "onset_above_band_gap_eV": 0.58, "onset_of_direct_absorption_at_10_per_μm_eV": 2.02, "direct_absorption_at_589_nm_per_μm": 22, "efficiency_of_an_ideal_solar_cell_0.5_μm_thick_by_direct_absorption_percent": 18.1}, "structure": {"cell": {"a": 8.6, "b": 4.308, "c": 12.899, "beta": 109.45}, "sites": [["Ta", "1a", 0, 0, 0], ["Ta", "1a", 0.2471, 0, 0.4984], ["Ta", "1a", 0.498, 0, -0.0001], ["Ta", "1b", 0.6239, 0.5, 0.7484], ["V", "1a", 0.7481, 0, 0.4966], ["V", "1b", 0.1213, 0.5, 0.7464], ["V", "1b", 0.3746, 0.5, 0.2498], ["V", "1b", 0.8729, 0.5, 0.2499], ["Ru", "1a", 0.1836, 0, 0.8715], ["Ru", "1a", 0.4387, 0, 0.3736], ["Ru", "1a", 0.6873, 0, 0.8746], ["Ru", "1a", 0.9317, 0, 0.3722], ["Ru", "1b", 0.0644, 0.5, 0.1278], ["Ru", "1b", 0.3071, 0.5, 0.624], ["Ru", "1b", 0.5608, 0.5, 0.1269], ["Ru", "1b", 0.8123, 0.5, 0.6209], ["Sb", "1a", 0.125, 0, 0.251], ["Sb", "1a", 0.3716, 0, 0.7489], ["Sb", "1a", 0.6229, 0, 0.2496], ["Sb", "1a", 0.8736, 0, 0.745], ["Sb", "1b", 0.2477, 0.5, 0.9983], ["Sb", "1b", 0.4996, 0.5, 0.4976], ["Sb", "1b", 0.7507, 0.5, 0.0026], ["Sb", "1b", 0.9947, 0.5, 0.4957]], "relaxed_in": "r²SCAN", "starting_structure": "a calculated one from the Open Quantum Materials Database"}, "ground_state": {"method": "r²SCAN", "program": "dft", "energy_above_hull_meV_per_atom": 14, "magnetic_order": "none"}, "notes_on_the_results": {"notes": ["Every transition is moved up by 0.64 eV, which makes the least direct gap 1.34 eV, as in HSE06. The band gap in HSE06 is 1.14 eV, and without phonons nothing is absorbed between the two.", "The transition across r²SCAN's least direct gap, at a point near k = (0, 0.5, 0.33), is forbidden or nearly so: its Kane energy 2|p|²/m is under 0.01 eV. The first transition at that point whose mean Kane energy is 1 eV or more lies 0.86 eV higher.", "Direct absorption that is under 1 per μm, but can still matter in a thick piece, begins at the least direct gap of 1.34 eV.", "Some polarisation reaches 1 per μm at 1.67 eV, and at 1.85 eV all of them do, a spread of 0.18 eV. The first polarisation lies along b and the last at 9° from c, 90° apart.", "Up to 8 eV, the mean ε₂, smoothed by 0.1 eV, has peaks of 30 at 2.4 eV and 21 at 4.2 eV.", "Light of 589 nm lies above the direct gap, so the index there is the real part of a complex one, which we haven't tested and which can change fast with the wavelength. The mean index doesn't rise from 656 nm to 486, where it is 5.71 and 4.79, so it has no Abbe number.", "Sunlight (AM1.5G) offers 43.0 mA/cm² above the band gap of 1.14 eV, of which a film 500 nm thick on a mirror, with no reflection at its front, absorbs 23.6 by direct transitions. With only the radiative loss of a perfect absorber with that gap, a film's efficiency would be 18.1%.", "Spin–orbit coupling, which is left out, narrows the least direct gap by 0.13 eV, and may move the onsets by as much.", "The remaining notes are on the crystal's structure and ground state.", "In r²SCAN, a gap as narrow as this crystal's is often half the real one, or less."]}, "run_times": {"this_property": ["HSE06 single point with band energies (24 atoms, 50 k-points, bands at 9 k-points): 66 s on 32 vCPUs (AMD EPYC).", "r²SCAN single point with independent-particle optics (24 atoms, 80 k-points, 344 bands, k·p interpolation between the k-points): 3.7 min on 16 vCPUs (Intel Xeon).", "r²SCAN single point with independent-particle optics (24 atoms, 80 k-points, 1 k-point for the optics, 113 empty bands): 1.9 min on 16 vCPUs (Intel Xeon).", "Together these used 2.1 vCPU-hours."]}}